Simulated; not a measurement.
{"material": "amorphous Hf₈₈Mg₁₂ oxide", "nominal_atomic_percent": {"Hf": 30.56, "Mg": 4.17, "O": 65.28}, "how_its_cells_were_made": "The learned potential PET-MAD-S 1.6 cooled 6 melts of about 99 atoms (starting temperature 4300 to 4500 K) at 96 to 890 K/ps, with its pressure corrected to DFT's, to 45% of their starting temperature, and then to 300 K in a few ps. VASP, in r²SCAN+rVV10 without spin, then relaxed each glass's atoms and volume at 0 K. Springs kept the hot anions from pairing. So fast a quench leaves more disorder than a real glass has, and the composition may really crystallise or unmix.", "cell": "Number 1 of 6. One cell's values scatter about the glass's.", "atoms_in_the_cell": {"Hf": 31, "Mg": 4, "O": 66}, "structure": {"method": "A learned potential's quench, last relaxed in r²SCAN+rVV10 by our DFT code.", "cubic_cell_side_angstrom": 10.656, "positions_angstrom": {"Hf": [[9.02, 8.36, 2.89], [7.74, 2.52, 10.63], [6.69, 6.12, 2.79], [4.67, 6.68, 10.34], [1.46, 8.62, 4.25], [3.7, 6.57, 6.84], [4.87, 8.8, 2.67], [10.12, 1.95, 7.5], [10.22, 7.64, 7.65], [1.61, 5.74, 10.42], [6.39, 3.58, 8.13], [0.18, 1.19, 3.15], [8.16, 3.21, 3.15], [2.28, 1.21, 5.68], [2.75, 3.23, 2.99], [8.57, 5.58, 5.71], [0.14, 5.33, 2.67], [6.7, 8.4, 5.33], [8.64, 5.62, 0.04], [10.05, 10.3, 10.52], [0.86, 4.38, 5.81], [6.97, 6.99, 8.33], [4.54, 9.62, 7.85], [7.4, 0.22, 8.24], [0.57, 2.69, 0.37], [2.82, 3.58, 8.51], [5.29, 3.59, 5.16], [1.89, 8.81, 9.57], [6.98, 9.07, 0.2], [4.27, 1.07, 10.48], [7.17, 0.84, 5.12]], "Mg": [[5.74, 1.06, 2.48], [9.81, 10.13, 5.5], [3.59, 6.24, 3.86], [5.08, 3.83, 1.13]], "O": [[8.12, 9.63, 4.55], [3.14, 8.15, 8.0], [0.13, 7.32, 3.29], [1.15, 2.63, 4.39], [4.25, 2.09, 1.7], [7.98, 2.21, 8.56], [7.16, 5.13, 7.08], [6.59, 2.43, 6.36], [5.66, 2.65, 10.17], [7.25, 4.48, 9.7], [1.08, 9.63, 0.52], [3.02, 8.22, 2.95], [2.69, 2.17, 9.95], [10.07, 1.1, 1.23], [1.9, 0.01, 4.12], [10.45, 6.04, 6.38], [9.71, 4.7, 4.28], [8.63, 6.26, 2.08], [7.08, 4.64, 4.33], [3.66, 2.49, 4.73], [0.02, 9.37, 8.74], [10.58, 1.44, 9.41], [8.18, 7.54, 6.66], [3.3, 10.23, 9.49], [1.04, 4.1, 9.45], [1.68, 4.4, 1.48], [3.48, 0.04, 6.63], [4.5, 3.39, 7.41], [7.88, 0.32, 10.3], [9.72, 3.63, 6.58], [8.97, 8.9, 0.91], [7.01, 4.37, 1.64], [2.69, 7.4, 5.35], [6.93, 8.34, 2.19], [10.34, 9.85, 3.44], [9.39, 3.67, 10.65], [6.98, 6.93, 10.5], [5.03, 6.73, 1.66], [5.5, 7.86, 6.89], [1.68, 1.85, 1.93], [7.73, 8.96, 8.83], [4.42, 4.47, 2.99], [7.95, 7.05, 4.29], [5.65, 10.2, 3.94], [5.32, 10.21, 1.09], [3.59, 4.87, 10.2], [4.56, 5.39, 5.47], [5.52, 0.51, 8.85], [2.3, 5.14, 7.17], [0.41, 0.73, 6.24], [10.07, 3.33, 2.31], [10.58, 6.07, 0.71], [1.56, 2.73, 7.09], [8.93, 1.59, 4.18], [6.33, 2.23, 3.91], [7.47, 1.81, 1.79], [8.67, 0.59, 6.71], [2.84, 7.4, 0.07], [0.24, 8.61, 5.95], [5.37, 8.44, 9.58], [0.99, 6.98, 8.92], [6.34, 10.17, 6.56], [5.42, 7.41, 4.09], [1.8, 5.05, 3.98], [5.17, 5.92, 8.49], [8.96, 6.51, 8.91]]}}, "density": {"method": "The volume that VASP's r²SCAN+rVV10 gave after the learned potential's quench.", "known_error": "It was 4% from the measured density (root mean square) in 45 oxide glasses and dense films.", "g_per_cm3": 9.18}, "thermal_conductivity": {"method": "Calculated by the harmonic theory of Allen and Feldman, in r²SCAN+rVV10 without spin, by our plane-wave PAW DFT code. That relaxed the cell's atoms again at its volume, to 0.003 eV/Å, and found its force constants by perturbation theory, at 500 eV and Γ. They were interpolated to 4×4×4 wavevectors, with the long-ranged forces of the Born charges. A mode's diffusivity sums its couplings to the others by the heat flux, and we gave that sum's delta function a Gaussian's standard deviation of 1.1 meV, which is four spacings of the lower half of the modes. The modes have Bose–Einstein statistics, and the structure is frozen at every temperature. Anharmonicity, the long free paths of sound waves, any electrons' heat and a film's interfaces are left out.", "known_error": "It usually reads low, and it failed its check on films. For about 55 bulk oxide glasses at room temperature, it gave a median 0.8 of the measured value, and 0.65 to 1.1 for eight in ten. About a quarter of those were measured as diffusivities, which we multiplied by our own heat capacities. For 19 oxide and nitride films the median was 0.8 too, but that range was 0.5 to 1.6, and it predicted the changes between one laboratory's films no better than assuming none. In–Zn and In–Ga–Zn oxides read 0.45 to 0.75, and no oxide of Hf or Zr could be checked. Other temperatures are nearly unchecked, and the cold values can be much lower still, as Si₃N₄'s was at 100 K.", "at_300_k_w_per_m_k": 0.836, "along_x_y_and_z_at_300_k_w_per_m_k": [0.79, 0.843, 0.875], "by_temperature_w_per_m_k": {"100 K": 0.396, "150 K": 0.556, "200 K": 0.68, "250 K": 0.771, "300 K": 0.836, "400 K": 0.917, "500 K": 0.962, "600 K": 0.989}}, "dielectric_response": {"method": "Perturbation theory in r²SCAN+rVV10 by our DFT code, on a shifted 2×2×2 mesh, with the ions' part from the harmonic modes at Γ. One soft mode can dominate that part in a cell.", "known_error": "These weren't themselves checked against measurements. In 356 oxide cells both constants were a median 2% above those of a method in VASP, whose static constant erred by about 25% against measured oxides. That one was 1.6 to 1.8 times too high for five of nine films with much La or Zr, and only 0.4 to 0.6 of the four highest measured constants, those of Nb₂O₅, SrTa₂O₆, LaLuO₃ and a bismuth borate.", "electronic_dielectric_constant": 4.34, "static_dielectric_constant": 19.4, "mean_born_charges_e": {"Hf": 4.98, "Mg": 2.14, "O": -2.47}}, "notes_on_the_results": {"remarks": ["2 of the 6 melts showed Bragg peaks at first, and ended amorphous only when cooled again, faster."]}, "run_times": ["r²SCAN+rVV10 relaxation, perturbation theory with a field and Allen–Feldman sums in our DFT code (101 atoms): 581 s on 16 vCPUs (AMD EPYC)."]}